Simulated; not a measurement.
{"formula": "AgTe", "space_group": "Pnma", "property": "band gap", "method": {"name": "HSE06, without phonons or spin–orbit coupling, but for the values that name the coupling", "program": "dft", "known_error": "In our tests on 80 compounds of Cu or Ag, HSE06 missed the measured gap by 0.35 eV on average, and was usually too narrow."}, "notes": ["HSE06's band edges were sought on its k-mesh, at points where the ground state's bands lie at or near their edges, and where its own levels pointed to a narrower gap. So a place that symmetry doesn't fix is usually taken from those bands, and is only rough.", "The change that spin–orbit coupling makes to the gap is from HSE06 made self-consistent with it.", "Coordinates of k are in the reciprocal axes of the conventional cell."], "caution": "The crystal's structure or ground state is in some doubt; see the notes after the results.", "structure": {"cell": {"a": 19.889, "b": 8.941, "c": 4.656}, "sites": [["Ag", "4c", 0.0578, 0.25, 0.2099], ["Ag", "4c", 0.3457, 0.25, 0.2155], ["Ag", "8d", 0.0688, 0.4959, 0.6086], ["Te", "4c", 0.2402, 0.25, 0.8109], ["Te", "4c", 0.4746, 0.25, 0.7993], ["Te", "8d", 0.1586, 0.0226, 0.0692]], "relaxed_in": "r²SCAN+rVV10", "starting_structure": "a calculated one from the Materials Project"}, "values": {"band_gap_eV": 0.84, "gap_type": "indirect, but nearly direct", "valence_top_at": "near k = (0, 0, 0.11)", "conduction_bottom_at": "Γ", "least_direct_gap_eV": 0.86, "least_direct_gap_at": "Γ", "band_gap_with_spin_orbit_eV": 0.74, "gap_type_with_spin_orbit": "direct, or nearly so", "least_direct_gap_with_spin_orbit_eV": 0.74}, "measured": ["Measured: band gap 0.73 eV (orthorhombic)."], "ground_state": {"method": "r²SCAN+rVV10", "program": "dft", "energy_above_hull_meV_per_atom": 8, "band_gap_eV": 0.54, "band_gap_with_spin_orbit_eV": 0.49, "magnetic_order": "none"}, "notes_on_the_results": {"notes": ["At their nearest, the two edges' k-points lie 0.15 Å⁻¹ apart.", "The remaining notes are on the crystal's structure and ground state.", "Learned potentials relaxed some other structures of this formula and put them higher, and DFT didn't calculate them, so one may still be lower."]}, "run_times": {"this_property": ["HSE06 single point with band energies, 2 runs (32 atoms): 26 s (6 k-points, bands at 1 k-point) and 75 s (15 k-points, bands at 9 k-points) on 32 vCPUs (AMD EPYC).", "HSE06 single point (32 atoms, 15 k-points): 41 s on 32 vCPUs (AMD EPYC).", "HSE06+SOC single point with band energies (32 atoms, 6 k-points, bands at 1 k-point): 3.1 min on 32 vCPUs (AMD EPYC).", "Together these used 2.9 vCPU-hours."]}}